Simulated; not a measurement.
{"formula": "BiSn4S7", "space_group": "Cm", "property": "Bader charges", "method": {"name": "r²SCAN+rVV10, with Bader's analysis of the density", "program": "our DFT code", "known_error": "In our tests on over 100 crystals, our DFT code's and VASP's mean charges of an element differed by 0.01 e in the median, and by about 0.3 e at most, in perchlorates, where our DFT code's match a calculation with all the electrons."}, "notes": ["Sites are numbered by element in the order of the structure's list, and are given only where an element's atoms differ by 0.05 e or more.", "A Bader charge is not an oxidation state: in a salt it's usually smaller, and in an alloy it also counts how the atoms share the space.", "Our own script averages the atoms' charges, and gives any maximum of the density on a bond between two like atoms of a non-metal or metalloid to those atoms.", "Electrons between the atoms, as in an electride, count as an atom's unless the density has a maximum there.", "The values leave out spin–orbit coupling."], "values": {"mean_charges_e": {"Bi": 1.32, "Sn": 1.3, "S": -0.93}, "charges_of_unlike_sites_e": {"Sn1": 1.58, "Sn2": 1.46, "Sn3": 1.1, "Sn4": 1.08, "S1": -0.94, "S2": -0.96, "S3": -0.88, "S4": -0.95, "S5": -0.97, "S6": -0.94, "S7": -0.88}, "mean_basin_volumes_Å3": {"Bi": 22.6, "Sn": 19.9, "S": 27.0}}, "structure": {"cell": {"a": 12.452, "b": 3.951, "c": 12.224, "beta": 104.41}, "sites": [["Bi", "2a", 0, 0, 0], ["Sn", "2a", 0.138, 0, 0.4342], ["Sn", "2a", 0.2448, 0, 0.8559], ["Sn", "2a", 0.4763, 0, 0.6258], ["Sn", "2a", 0.8125, 0, 0.2689], ["S", "2a", 0.1273, 0, 0.6422], ["S", "2a", 0.1587, 0, 0.2338], ["S", "2a", 0.3759, 0, 0.0598], ["S", "2a", 0.4925, 0, 0.4059], ["S", "2a", 0.6179, 0, 0.8986], ["S", "2a", 0.7837, 0, 0.4767], ["S", "2a", 0.8601, 0, 0.7974]], "relaxed_in": "r²SCAN+rVV10", "starting_structure": "a calculated one from the Alexandria database"}, "ground_state": {"method": "r²SCAN+rVV10", "program": "our DFT code", "energy_above_hull_meV_per_atom": 54, "magnetic_order": "none"}, "run_times": {"this_property": ["Our DFT code, r²SCAN+rVV10 single point with Bader charges (12 atoms, 320 k-points): 26 s on 16 vCPUs (AMD EPYC)."]}}